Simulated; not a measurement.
{"formula": "La3Co2Ge2", "space_group": "Immm", "property": "orbital make-up of the electronic states", "method": {"name": "r²SCAN, with Löwdin's projections of the states", "program": "our DFT code", "known_error": "In our tests on 61 crystals, our DFT code and VASP agreed within 0.05 eV on a centre and 1 point on a share nine times in ten, but another choice of orbitals often changes a share by 10 to 60% of itself, and typically moves a centre by 0.1 eV, or by 0.3 for an early metal's d and 0.7 for a metal's p."}, "notes": ["Our DFT code projects the states on free atoms' orbitals, made orthogonal by Löwdin's method, and our own script averages over energy, so counts and shares are approximate.", "A shell's centre is the mean energy of the middle 80% of its filled states, over all its element's atoms, and its marks are the means around their 10% and 90% points. Its count includes its share of the bonds, so a formally empty shell has one too.", "Energies are from the Fermi level, and states are counted down to −12 eV, or −17 for La 5d, Ge 4s and Ge 4p. A shell may have gaps between its marks, so its centre is a mean and needn't be a level. Weight in a distant band can pull a mark far out, and the centre too.", "Densities of states are of both spins, and are converged to about 5%, except beside narrow peaks and in dips. Those at the Fermi level are averaged over about 0.1 eV, so beside a steep edge they take in its tail.", "The rest of the states lies in shells that aren't named, such as most elements' outer s, or in no orbital, as between the atoms. Most metals' empty p shells aren't projected on, so their neighbours' counts and shares take in part of that weight.", "The d shell of La is wide enough to take in part of the neighbours' states, so its weight in the filled states and at the Fermi level can be too high.", "The f shell of La is empty in the free atom, so its count is mixed in from other states, and its weight in the filled states and at the Fermi level depends much on the projection.", "The remaining notes are on the crystal's structure and ground state.", "r²SCAN puts the magnetic metals Cr, Fe and Co too low in energy beside many of their compounds, so one that has been made can seem unstable, most of all where that element is among its competing phases.", "r²SCAN can give a metal moments that are too large, or that the real one lacks, and can choose the wrong order."], "structure": {"cell": {"a": 4.316, "b": 4.418, "c": 17.497}, "sites": [["La", "2a", 0, 0, 0], ["La", "4j", 0.5, 0, 0.1779], ["Co", "4i", 0, 0, 0.4357], ["Ge", "4j", 0.5, 0, 0.3675]], "relaxed_in": "r²SCAN", "starting_structure": "a calculated one from the Alexandria database"}, "values": {"filled_shells": {"La 5d": {"electrons_per_atom": 2.2, "centre_eV": -1.93, "lower_mark_eV": -6.0, "upper_mark_eV": -0.4}, "La 4f": {"electrons_per_atom": 0.2, "centre_eV": -1.38, "lower_mark_eV": -3.8, "upper_mark_eV": -0.2}, "Co 3d": {"electrons_per_atom": 7.8, "centre_eV": -2.04, "lower_mark_eV": -3.3, "upper_mark_eV": -0.6}, "Ge 4s": {"electrons_per_atom": 1.4, "centre_eV": -8.38, "lower_mark_eV": -8.7, "upper_mark_eV": -6.5}, "Ge 4p": {"electrons_per_atom": 3.1, "centre_eV": -2.16, "lower_mark_eV": -3.8, "upper_mark_eV": -0.7}}, "states_at_the_fermi_level_per_eV_per_atom": 0.67, "mean_states_per_eV_per_atom_in_ranges_from_the_fermi_level": {"−1.5 to 0 eV": 0.99, "−0.3 to 0 eV": 0.74, "0 to 0.3 eV": 0.75, "0 to 1.5 eV": 0.95}, "shares_at_the_fermi_level_percent": {"La 5d": 42, "Co 3d": 26, "Ge 4p": 16, "La 4f": 5, "the rest": 11}, "states_at_the_fermi_level_per_eV_per_atom_of_its_element": {"La 5d": 0.66, "La 4f": 0.07, "Co 3d": 0.62, "Ge 4s": 0.011, "Ge 4p": 0.36}}, "ground_state": {"method": "r²SCAN", "program": "our DFT code", "energy_above_hull_meV_per_atom": 131, "magnetic_order": "ferromagnetic"}, "notes_on_the_results": {"notes": ["Within 1.5 eV of the Fermi level the density of states, per eV and atom and averaged over about 0.1 eV, is highest (1.39) at −1.00 eV. Within 1.5 eV of the Fermi level it is lowest (0.67) at −0.05 eV."]}, "run_times": {"this_property": ["Our DFT code, r²SCAN single point with density of states (7 atoms, 9×9×9 k-mesh, 16×16×16 k-mesh for the density of states, spin-polarised): 77 s on 16 vCPUs (AMD EPYC)."]}}